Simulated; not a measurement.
{"formula": "K2HfH6", "space_group": "P-62m", "property": "point defect", "of": {"defect": "Al on Hf's site"}, "method": {"name": "HSE06 supercell at one k-point, with the atoms held where r²SCAN left them after a search in PBEsol, and corrected for its size", "program": "VASP 6.6.1, with our DFT code for the band gap and the permittivities, and pydefect 0.10.1 for the correction"}, "notes": ["Charges from +3 to −1 were calculated, in a supercell of 81 atoms whose images lie 9.8 Å apart. There, at one mean-value k-point, away from Γ, VASP relaxed 19 defect structures with PBEsol, and then, with r²SCAN, the best at each charge that the defect held. A relaxation stops, often at its first step in the second functional, once it is predicted to gain under 4 meV more in the first or 8 meV in the second, and that gain is counted. One that runs out of steps may have up to 50 meV left. The size correction (after Kumagai and Oba) uses a static permittivity of 5.9 to 8.9 by axis.", "This Al has no valence electron left to give once the defect's charge is −1, so at +1 and +3 the further holes are on the host's atoms. Only the nearest neighbours are listed, so longer bonds may be left out.", "The remaining notes are on the crystal's structure and ground state.", "The gap in r²SCAN is typically 20 to 30% too narrow, by our tests."], "caution": "Some of these results are doubtful; see the notes after them.", "structure": {"cell": {"a": 6.318, "c": 3.257}, "sites": [["K", "2c", "1/3", "2/3", 0], ["Hf", "1b", 0, 0, 0.5], ["H", "3f", 0.1972, 0, 0], ["H", "3g", 0.6916, 0, 0.5]], "relaxed_in": "r²SCAN", "starting_structure": "a guess, made by putting other elements into another crystal's structure, and relaxing or resizing it with learned potentials"}, "values": {"host_band_gap_eV": 4.88, "stable_charges": [3, 1, -1], "transition_levels": [{"charges": "+3/+1", "above_valence_band_eV": 1.05, "below_conduction_band_eV": 3.83}, {"charges": "+1/-1", "above_valence_band_eV": 3.1, "below_conduction_band_eV": 1.78}]}, "ground_state": {"method": "r²SCAN", "program": "our DFT code", "energy_above_hull_meV_per_atom": 0, "magnetic_order": "none"}, "notes_on_the_results": {"notes": ["VASP then ran HSE06 on five of the defect's structures and on the perfect cell, with the atoms held. Those are the states that were stable in r²SCAN or might become so, and the hybrid hasn't tested any other charge. The valence-band top is the perfect cell's highest level, moved by r²SCAN's step from its k-point to the true top, and the gap of 4.9 eV is HSE06's by our DFT code. These values leave out spin–orbit coupling, which narrows the ground state's gap by 0.10 eV.", "As the Fermi level rises through the gap, the defect's charge goes from +3 to +1, then −1. (+3/+1) lies 1.05 eV above the valence-band top and 3.83 eV below the conduction-band bottom. It takes more than one electron at once (negative U), and there the charge +2 lies 0.92 eV higher. (+1/−1) lies 3.10 eV above the valence-band top and 1.78 eV below the conduction-band bottom. It takes more than one electron at once (negative U), and there the charge 0 lies 0.61 eV higher.", "Counting from the valence-band top, the study from r²SCAN's energies, in the same gap, has (+3/+1) at 0.91 eV; (+1/−1) at 3.09 eV.", "At a charge of −1, it has 7 H at 1.70 to 2.24 Å, where Hf had 9 H at 1.95 to 2.05 Å (of which 2 H are now 3.21 Å away), and lies 0.4 Å off the site, and 2 H atoms have moved 0.8 Å away from the defect's site. At a charge of +1, it has 6 H at 1.68 to 1.89 Å, where Hf had 9 H at 1.95 to 2.05 Å (of which 3 H are now 3.48 to 4.00 Å away), and lies 0.5 Å off the site, and 4 H atoms have moved 1.4 to 1.8 Å off their sites, and two H have formed a bond of 0.89 Å. At a charge of +3, it has 5 H at 1.61 to 1.79 Å, where Hf had 9 H at 1.95 to 2.05 Å (of which 4 H are now 3.37 to 3.52 Å away), and lies 0.6 Å off the site, and 2 H atoms have moved 2.9 to 3.5 Å off their sites, and two H have formed a bond of 0.86 Å.", "In the study in r²SCAN, the last hole at a charge of +3 is bound hardly more deeply, if at all, than one that traps itself in the perfect crystal, which gains 0.85 eV with its self-interaction avoided. So it may belong or pass to the host, and that charge may not be stable. HSE06 often makes so wide a gap too narrow, by a few tenths of an eV or, in the widest, by over 2 eV, so levels may lie further from one edge or both than is given, and one just inside the true gap may be missed."], "on_the_method": {"known_error": "Only two deep acceptors' levels were checked, which were 0.06 and 0.13 eV deeper than measured."}}, "run_times": {"this_property": ["Our DFT code, r²SCAN single point (9 atoms, 112 k-points): 7 s on 4 vCPUs (Intel Xeon).", "Our DFT code, HSE06 single point with band energies (9 atoms, 54 k-points, bands at 4 k-points): 17 s on 16 vCPUs (Intel Xeon).", "Our DFT code, r²SCAN single point with band energies (9 atoms, 225 k-points, bands at 4 k-points): 13 s on 4 vCPUs (Intel Xeon).", "Our DFT code, r²SCAN DFPT Γ-point phonons, permittivity and Born charges with their ground state (9 atoms, 112 k-points, further k-points of its own for the field's response): 12 s on 16 vCPUs (Intel Xeon).", "pydefect, finite-size charge corrections, 24 runs: 2 to 3 s each on 4 vCPUs, summing to 53 s.", "Its runs, timed or not, include those on the perfect crystal, and the semilocal search for the defect's structures."]}}